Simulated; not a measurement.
{"formula": "BaIn2O4", "space_group": "P2_1/c", "property": "refractive index and optical absorption", "method": {"name": "r²SCAN by independent particles, moved to HSE06's gap, without excitons, local fields, phonons or spin–orbit coupling", "program": "dft", "known_error": "In our tests on 54 crystals with direct gaps over 1.2 eV, it missed the refractive index measured below the gap by 3% on average, while Abbe numbers were about a quarter too high, and absorption near the edge was often only half the measured."}, "notes": ["The onsets share the error of HSE06's gap. In our tests on 31 oxides and halides of Zn, Cd, Ga, In, Ge, Sn or Sb, HSE06's gap was nearly always narrower than the measured one, by 0.55 eV on average.", "The remaining notes are on the crystal's structure and ground state.", "The gap of an oxide of Zn, Cd, In or tetravalent Sn in r²SCAN is often half the real one."], "caution": "The crystal's structure or ground state is in some doubt; see the notes after the results.", "values": {"refractive_index_at_long_wavelengths": 2.01, "electronic_permittivity": 4.04, "refractive_index_at_589_nm": 2.07, "refractive_index_at_589_nm_by_polarisation": {"at 21° from a": 2.06, "along b": 2.07, "at 41° from c": 2.08}, "birefringence_at_long_wavelengths": 0.014, "birefringence_at_589_nm": 0.016, "abbe_number": null, "onset_of_direct_absorption_at_1_per_μm_eV": 3.16, "onset_above_band_gap_eV": 0.45, "onset_of_direct_absorption_at_10_per_μm_eV": 4.08, "direct_absorption_at_589_nm_per_μm": 0, "efficiency_of_an_ideal_solar_cell_0.5_μm_thick_by_direct_absorption_percent": 3.0}, "structure": {"cell": {"a": 10.424, "b": 5.847, "c": 14.478, "beta": 110.06}, "sites": [["Ba", "4e", 0.0799, 0.2438, 0.4384], ["Ba", "4e", 0.2461, 0.7436, 0.3092], ["In", "4e", 0.0821, 0.2433, 0.1864], ["In", "4e", 0.2729, 0.7496, 0.5701], ["In", "4e", 0.3784, 0.2457, 0.6929], ["In", "4e", 0.4445, 0.2462, 0.4462], ["O", "4e", 0.0089, 0.0175, 0.2677], ["O", "4e", 0.0914, 0.6948, 0.4463], ["O", "4e", 0.1881, 0.0419, 0.6149], ["O", "4e", 0.2155, 0.5069, 0.6543], ["O", "4e", 0.2833, 0.2025, 0.8168], ["O", "4e", 0.367, 0.5755, 0.9803], ["O", "4e", 0.419, 0.0523, 0.065], ["O", "4e", 0.4614, 0.5958, 0.1917]], "relaxed_in": "r²SCAN", "starting_structure": "a calculated one from the Materials Project"}, "ground_state": {"method": "r²SCAN", "program": "dft", "energy_above_hull_meV_per_atom": 20, "magnetic_order": "none"}, "notes_on_the_results": {"notes": ["Every transition is moved up by 0.85 eV, which makes the least direct gap 2.71 eV, as in HSE06. That is also its band gap.", "The transition across r²SCAN's least direct gap, at Γ, is weak: its Kane energy 2|p|²/m is 0.08 eV, as a mean over polarisations. That is summed over the 2 transitions within about 0.03 eV of the lowest. The first transition at that point whose mean Kane energy is 1 eV or more lies 0.90 eV higher.", "Direct absorption that is under 1 per μm, but can still matter in a thick piece, begins at the least direct gap of 2.71 eV.", "Some polarisation reaches 1 per μm at 3.10 eV, and at 3.31 eV all of them do, a spread of 0.21 eV. The first polarisation lies nearly perpendicular to the ab plane and the last at 9° from a, 84° apart.", "Up to 10 eV, the mean ε₂, smoothed, has a peak of 4.2 at 8.1 eV.", "The mean index rises by 0.0512 from 656 to 486 nm, for an Abbe number of 20.9, which doesn't count, since the crystal absorbs at or near those wavelengths.", "Sunlight (AM1.5G) offers 3.9 mA/cm² above the band gap of 2.71 eV, of which a film 500 nm thick on a mirror, with no reflection at its front, absorbs 1.4. With only the radiative loss of a perfect absorber with that gap, a film's efficiency would be 3.0%.", "The remaining notes are on the crystal's structure and ground state.", "The crystal lies 20 meV per atom above another structure of this formula, one from OQMD in space group P2_1/m."]}, "run_times": {"this_property": ["HSE06 single point with band energies (56 atoms, 12 k-points, bands at 2 k-points): 67 s on 32 vCPUs (AMD EPYC).", "r²SCAN single point with independent-particle optics, 2 runs (56 atoms, 18 k-points): 31 s (1 k-point for the optics, 120 empty bands) and 36 min (213 empty bands) on 16 vCPUs.", "Together these used 10 vCPU-hours."]}}